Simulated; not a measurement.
{"material": "amorphous Hf₆₃Si₂₅La₁₂ oxide", "family": "amorphous high-κ oxides", "design": {"base": "Hf", "second": "Si", "second_percent": 25, "third": "La", "third_percent": 12, "fourth": null, "fourth_percent": 0, "nitrogen": 0}, "nominal_atomic_percent": {"Hf": 21.43, "La": 4.08, "O": 65.99, "Si": 8.5}, "method": "One cell of this glass, which learned potentials quenched from the melt and DFT then relaxed. One cell's values scatter about the glass's. Springs kept the hot anions from pairing. So fast a quench leaves more disorder than a real glass has, and the composition may really crystallise or unmix. VASP then calculated the cells in r²SCAN+rVV10 at one k-point, without spin. A cell counts as relaxed if no force is over 0.15 eV/Å. A learned potential proposes how the ions follow a strain or a field, and directions in which it slides are pinned. That can leave one cell's modulus a fifth too high. The moduli are Voigt's averages, an upper bound. Neighbours are counted within 1.32 times the cation's usual distance to its three nearest anions, and their means are over the cations. The mean bond length averages each kind of bond's median. The formation energy is from the elements' crystals and molecules, whose runs had their own cutoff and k-meshes, with no correction. The electrons' responses are plain r²SCAN's. The spectrum is of independent electrons on a finer mesh, with the empty bands raised by HSE06's shift. Tauc's line is fitted where α is 30,000 to 200,000 per cm, and no gap is given where it ends well below the cells' lowest transitions. The index is at 633 nm, from ε∞ in a finite field, with that spectrum's dispersion.", "check_against_measurements": {"summary": "Against measurements on dense films and bulk glasses of oxides and oxynitrides, this method's mean error, and its root-mean-square error in a change, were: density 1% low and 5% (45 cases); Young's modulus 18% low and 21% (29 cases); index 1% high and 3% (34 cases); dielectric constant κ 3% low and 37% (76 cases); Tauc gap 13% low and 23% (31 cases, and 1 with no value). Over amorphous materials of all sorts, they were 1% high and 2% for 50 bond lengths, and 1% high and 13% for 53 coordination numbers. No formation energy or thermal conductivity was compared.", "properties": {"density": {"bar": "met", "least_change_taken_as_resolved": "12%"}, "Young's modulus": {"bar": "missed, with an error in a change of 21% (23% among films), against a bar of 11% and 64% for predicting no change", "least_change_taken_as_resolved": "26%"}, "refractive index": {"bar": "missed, with an error in a change of 4.1% among films, against a bar of 3.5% and 19% for predicting no change", "least_change_taken_as_resolved": "7%"}, "dielectric constant κ": {"bar": "missed, with an error in a change of 37% (45% among films), against a bar of 15% and 90% for predicting no change", "least_change_taken_as_resolved": "57%"}, "Tauc gap": {"bar": "missed, with an error in a change of 23%, against a bar of 9% and 39% for predicting no change", "least_change_taken_as_resolved": "26%"}, "mean bond length": {"bar": "missed, with an error in a change of 2.7% among films, against a bar of 2% and 22% for predicting no change", "least_change_taken_as_resolved": "4%"}, "mean coordination number": {"bar": "missed, with an error in a change of 13% (15% among films), against a bar of 10% and 69% for predicting no change", "least_change_taken_as_resolved": "17%"}}}, "atoms_in_the_cell": {"Hf": 21, "La": 4, "O": 64, "Si": 8}, "density_g_per_cm3": 7.323, "youngs_modulus_gpa": 110.773, "mean_coordination": 5.818, "mean_bond_length_angstrom": 2.092, "formation_energy_ev_per_atom": -3.547, "bulk_modulus_gpa": 100.215, "shear_modulus_gpa": 42.094, "failures": [], "structure_from_the_learned_potential": {"cubic_cell_side_angstrom": 10.816, "positions_angstrom": {"Hf": [[7.089, 4.865, 1.816], [9.027, 10.779, 4.347], [9.089, 0.327, 7.768], [2.383, 6.546, 7.826], [4.035, 10.734, 1.808], [2.962, 0.196, 7.408], [5.752, 10.385, 5.962], [0.979, 0.929, 5.106], [5.921, 0.748, 9.058], [3.974, 9.018, 9.924], [1.103, 1.692, 2.066], [6.495, 2.962, 4.73], [3.506, 8.354, 4.781], [1.47, 4.028, 10.348], [6.36, 6.63, 7.66], [9.159, 2.425, 10.339], [0.098, 8.498, 6.02], [4.063, 3.71, 2.384], [9.596, 5.624, 0.226], [9.271, 5.55, 4.251], [6.75, 9.136, 2.776]], "La": [[10.693, 3.663, 7.196], [9.412, 9.724, 0.433], [3.838, 3.588, 6.727], [2.75, 6.719, 1.419]], "O": [[9.717, 9.45, 8.724], [10.237, 4.194, 9.574], [7.186, 8.745, 0.767], [1.899, 4.712, 8.448], [2.145, 10.427, 9.186], [2.575, 4.915, 3.124], [7.559, 4.441, 3.743], [8.969, 5.854, 2.1], [5.532, 1.236, 5.023], [0.043, 7.288, 7.743], [8.426, 1.408, 1.168], [1.205, 10.279, 6.508], [5.895, 7.909, 9.295], [10.525, 1.157, 3.354], [0.309, 8.784, 1.66], [4.673, 3.658, 4.385], [8.669, 9.794, 2.666], [7.139, 6.208, 0.221], [5.16, 5.258, 1.917], [6.221, 2.85, 2.13], [2.04, 10.698, 2.969], [0.171, 9.731, 4.253], [10.617, 1.196, 9.024], [4.432, 1.553, 7.802], [2.131, 7.741, 6.172], [8.592, 2.69, 8.21], [8.065, 0.592, 9.619], [7.062, 0.239, 7.343], [7.838, 1.608, 3.726], [2.707, 7.532, 9.458], [7.159, 9.933, 4.626], [7.096, 5.021, 8.465], [8.248, 3.95, 0.386], [9.296, 9.786, 6.185], [4.27, 6.008, 7.517], [6.544, 5.872, 5.788], [4.916, 10.803, 10.646], [0.751, 5.753, 0.48], [9.268, 4.658, 6.001], [4.676, 9.349, 3.237], [8.174, 7.499, 7.728], [10.024, 7.274, 4.82], [2.994, 9.391, 0.841], [3.273, 1.814, 1.819], [3.687, 10.189, 5.688], [4.372, 6.648, 4.256], [1.757, 2.615, 3.938], [5.528, 8.196, 5.82], [4.649, 9.915, 8.128], [2.071, 8.103, 3.4], [0.14, 2.907, 0.794], [6.159, 0.269, 2.109], [6.446, 3.232, 6.696], [4.828, 7.723, 0.631], [1.828, 4.615, 5.745], [3.059, 4.351, 0.644], [0.058, 4.571, 3.707], [9.478, 7.371, 10.087], [10.04, 1.384, 5.991], [6.28, 2.689, 9.32], [2.086, 1.881, 6.533], [0.716, 0.389, 0.488], [6.856, 7.249, 3.526], [2.069, 2.165, 9.728]], "Si": [[7.199, 1.519, 2.198], [1.22, 0.81, 9.818], [9.514, 7.83, 8.533], [7.124, 3.448, 8.157], [1.089, 9.315, 2.918], [5.881, 6.9, 4.771], [1.548, 4.263, 4.189], [6.33, 7.56, 0.028]]}}, "structure_relaxed_by_dft": {"cubic_cell_side_angstrom": 10.798, "positions_angstrom": {"Hf": [[7.075, 4.866, 1.794], [9.011, 10.768, 4.34], [9.079, 0.326, 7.743], [2.372, 6.532, 7.805], [4.027, 10.722, 1.809], [2.957, 0.203, 7.395], [5.75, 10.364, 5.953], [0.989, 0.922, 5.086], [5.918, 0.747, 9.053], [3.953, 9.012, 9.905], [1.098, 1.704, 2.062], [6.501, 2.983, 4.75], [3.508, 8.33, 4.775], [1.479, 4.025, 10.321], [6.345, 6.632, 7.635], [9.149, 2.409, 10.325], [0.102, 8.483, 6.017], [4.076, 3.708, 2.365], [9.586, 5.604, 0.215], [9.236, 5.548, 4.223], [6.739, 9.117, 2.775]], "La": [[10.668, 3.65, 7.167], [9.389, 9.695, 0.426], [3.827, 3.586, 6.729], [2.744, 6.71, 1.41]], "O": [[9.72, 9.438, 8.705], [10.231, 4.188, 9.544], [7.164, 8.736, 0.763], [1.907, 4.687, 8.419], [2.136, 10.399, 9.172], [2.575, 4.902, 3.107], [7.537, 4.431, 3.715], [8.956, 5.847, 2.09], [5.536, 1.246, 5.038], [0.052, 7.262, 7.738], [8.414, 1.403, 1.169], [1.202, 10.266, 6.503], [5.88, 7.912, 9.263], [10.509, 1.156, 3.347], [0.294, 8.758, 1.661], [4.68, 3.652, 4.376], [8.648, 9.79, 2.654], [7.131, 6.203, 0.202], [5.148, 5.276, 1.912], [6.205, 2.854, 2.089], [2.024, 10.688, 2.97], [0.165, 9.71, 4.249], [10.605, 1.2, 8.992], [4.42, 1.566, 7.833], [2.131, 7.741, 6.168], [8.577, 2.686, 8.193], [8.063, 0.586, 9.608], [7.049, 0.231, 7.341], [7.82, 1.621, 3.726], [2.707, 7.506, 9.444], [7.151, 9.91, 4.618], [7.084, 5.029, 8.462], [8.248, 3.943, 0.383], [9.279, 9.762, 6.176], [4.266, 6.004, 7.5], [6.543, 5.82, 5.777], [4.902, 10.783, 10.641], [0.76, 5.739, 0.473], [9.216, 4.611, 5.957], [4.672, 9.324, 3.237], [8.167, 7.489, 7.708], [10.009, 7.259, 4.816], [2.975, 9.378, 0.849], [3.261, 1.815, 1.833], [3.686, 10.162, 5.683], [4.367, 6.623, 4.257], [1.739, 2.616, 3.95], [5.547, 8.157, 5.824], [4.637, 9.906, 8.111], [2.072, 8.092, 3.4], [0.137, 2.909, 0.785], [6.142, 0.273, 2.125], [6.409, 3.224, 6.719], [4.812, 7.717, 0.623], [1.819, 4.638, 5.732], [3.067, 4.344, 0.632], [0.051, 4.573, 3.69], [9.464, 7.363, 10.074], [10.013, 1.368, 5.975], [6.291, 2.683, 9.342], [2.076, 1.887, 6.528], [0.683, 0.392, 0.492], [6.859, 7.224, 3.519], [2.073, 2.148, 9.743]], "Si": [[7.184, 1.525, 2.196], [1.208, 0.798, 9.807], [9.505, 7.819, 8.523], [7.112, 3.452, 8.166], [1.081, 9.295, 2.914], [5.882, 6.857, 4.764], [1.543, 4.268, 4.176], [6.313, 7.553, 0.015]]}}, "run_times": ["melt and quench on the learned potential PET-MAD-S 1.6 (with VASP's single points, to correct its pressure), 6 runs (97 to 103 atoms): 9,818 to 14,248 s each on 4 vCPUs (AMD EPYC).", "r²SCAN+rVV10 relaxation in VASP, 6 runs (97 to 103 atoms): 316 to 1,368 s each on 16 vCPUs (AMD EPYC, Intel Xeon).", "r²SCAN response to a field in VASP, 4 runs (97 to 103 atoms): 1,852 to 3,188 s each on 16 vCPUs (AMD EPYC, Intel Xeon).", "r²SCAN+rVV10 force constants in VASP, 4 runs (97 to 103 atoms): 749 to 930 s each on 16 vCPUs (AMD EPYC, Intel Xeon).", "r²SCAN+rVV10 elastic constants in VASP, 6 runs (97 to 103 atoms): 1,078 to 3,733 s each on 16 vCPUs (AMD EPYC, Intel Xeon).", "HSE06 levels in VASP, 4 runs (97 to 103 atoms): 248 to 325 s each on 16 vCPUs (AMD EPYC, Intel Xeon).", "r²SCAN optical spectrum in VASP, 4 runs (97 to 103 atoms): 629 to 1,526 s each on 16 vCPUs (AMD EPYC, Intel Xeon)."]}